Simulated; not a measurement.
{"formula": "Mg3WO6", "space_group": "P2_1/c", "property": "relaxed structure and formation energy", "method": {"name": "r²SCAN", "program": "dft", "known_error": "On oxides and halides in our tests, it missed measured formation enthalpies by 0.07 eV per atom and volumes by 1% on average. Its competing phases and elements may have used any of our builds. Put on one zero, their energies agreed within 0.13 meV per atom in nine of ten, but about one magnetic run in fifty ended in another state."}, "notes": ["The values with spin–orbit coupling rest on a further run, with no atom moved. All the others leave it out.", "The hull is built from a list of measured and predicted phases of these elements, in the same method. Most of those were relaxed by a learned potential and then loosely by DFT, which in a few left the potential's cell as it was.", "In our tests the cohesive energies of 22 transition metals missed by 0.4 eV per atom on average, and a compound carries its elements' errors in proportion.", "A label such as Mg1 counts that element's sites, in the structure's order.", "The formation energy is relative to hcp Mg, bcc W and O₂ molecules.", "The relaxed crystal is itself among the listed phases, one from the Materials Project.", "In a wide-gap oxide of Ti, V, Nb, Ta, Mo or W, the gap in r²SCAN is typically 0 to 15% below the measured edge of absorption, by our tests."], "caution": "Some of these results are doubtful; see the notes after them.", "values": {"formation_energy_eV_per_atom": -2.72, "energy_above_hull_meV_per_atom": 62, "cohesive_energy_eV_per_atom": 5.73, "band_gap_eV": 3.64, "gap_is_direct": false, "least_direct_gap_eV": 3.67, "density_g_per_cm3": 5.74, "volume_Å3_per_atom": 10.2, "magnetic_order": "none", "formation_energy_with_spin_orbit_eV_per_atom": -2.715, "band_gap_with_spin_orbit_eV": 3.57, "least_direct_gap_with_spin_orbit_eV": 3.59, "dimensions_of_bonding": 3, "is_polar": false, "nearest_neighbours_Å": {"W–O": 1.9, "Mg–O": 2.0}, "neighbours": {"Mg1": "6 O (2 at 2.00, 2 at 2.09 and 2 at 2.14 Å) [MgO₆ octahedron, angles 83 to 97°]", "Mg2": "7 O (4 at 2.04 to 2.11 and 3 at 2.42 to 2.64 Å) [1 more O at 2.87 Å]", "W": "6 O (2 at 1.90, 2 at 1.92 and 2 at 1.94 Å) [WO₆ octahedron]", "O1": "1 W at 1.90 Å and 4 Mg (2 at 2.00 to 2.05 and 2 at 2.49 to 2.64 Å)", "O2": "1 W at 1.92 Å and 3 Mg (1 at 2.07, 1 at 2.09 and 1 at 2.42 Å)", "O3": "1 W at 1.94 Å and 3 Mg (1 at 2.04, 1 at 2.11 and 1 at 2.14 Å)"}, "shortest_distances_of_other_pairs_Å": {"Mg–Mg": 2.97, "Mg–W": 3.1}, "lowest_mixture_of_other_formulas": [{"formula": "MgWO4", "space_group": "P2/c", "share_of_atoms": 0.6, "formation_energy_eV_per_atom": -2.655, "structure_is_from": "the Materials Project"}, {"formula": "MgO", "space_group": "Fm-3m", "share_of_atoms": 0.4, "formation_energy_eV_per_atom": -2.973, "structure_is_from": "the Materials Project"}], "energy_above_that_mixture_meV_per_atom": 62}, "structure": {"cell": {"a": 5.095, "b": 5.3, "c": 9.093, "beta": 123.81}, "sites": [["Mg", "2a", 0, 0, 0], ["Mg", "4e", 0.2287, 0.0527, 0.7363], ["W", "2d", 0.5, 0, 0.5], ["O", "4e", 0.1316, 0.1764, 0.4456], ["O", "4e", 0.2507, 0.6978, 0.4172], ["O", "4e", 0.3925, 0.074, 0.2636]], "relaxed_in": "r²SCAN", "before_relaxation": {"source": "a calculated one from the Materials Project", "space_group": "P2_1/c", "cell": {"a": 5.17, "b": 5.36, "c": 9.258, "beta": 123.71}, "sites": [["Mg", "2a", 0, 0, 0], ["Mg", "4e", 0.2284, 0.0513, 0.7379], ["W", "2d", 0.5, 0, 0.5], ["O", "4e", 0.1297, 0.178, 0.4432], ["O", "4e", 0.2473, 0.6976, 0.4165], ["O", "4e", 0.3958, 0.0754, 0.2644]]}}, "notes_on_the_results": {"notes": ["A learned potential took the relaxation's first steps, and DFT finished it. Its relaxation looked for no distortion of lower symmetry, except any that an order of spins or orbitals brings. A separate calculation of its harmonic phonons, in the same method, gave an imaginary mode. That may mean that the crystal would distort at 0 K. These values are for the structure as given.", "Through its 6 O, Mg1 shares faces with 2 Mg, edges with 2 Mg, and corners with 4 Mg (Mg–O–Mg 104 to 116°) and 6 W. Through its 7 O, Mg2 shares a face with 1 Mg, edges with 4 Mg and 3 W, and corners with 6 Mg and 1 W. Through its 6 O, W shares edges with 6 Mg, and corners with 8 Mg.", "Another structure of this formula, one from Alexandria in space group R-3, lies 29 meV per atom below the crystal. That structure has a formation energy of −2.749 eV per atom and 10.9 Å³ per atom, and is listed with 20 atoms in its primitive cell. On its own mesh of k-points, that structure's gap is 3.8 eV in r²SCAN.", "No moments survive from a start with parallel spins.", "The band gap is indirect, from a point near k = (0.17, 0, −0.06) to the zone-boundary point k = (0.5, 0, 0). The least direct gap lies at Γ. Here k is in the reciprocal axes of the conventional cell."]}, "run_times": {"relaxation_and_ground_state": ["The learned potential PET-MAD, first guess at the structure, which DFT may not use (20 atoms): 12 s on 4 vCPUs (Intel Xeon).", "r²SCAN single point, 2 runs (20 atoms): 13 s (36 k-points) and 17 s (54 k-points, spin-polarised) on 4 vCPUs (Intel Xeon).", "r²SCAN single point (20 atoms, 200 k-points): 3 s on one H100 GPU.", "r²SCAN relaxation (20 atoms, 54 k-points, 5 steps): 20 s on 4 vCPUs (Intel Xeon Platinum 8488C).", "r²SCAN single point with band energies (20 atoms, 54 k-points, bands at 102 k-points): 8 s on 16 vCPUs (AMD EPYC).", "r²SCAN single point with band energies, 2 runs (20 atoms, 54 k-points): 9 s (bands at 29 k-points) and 9 s (bands at 9 k-points) on 4 vCPUs (AMD EPYC).", "r²SCAN+SOC single point with band energies (20 atoms, 36 k-points, bands at 13 k-points): 10 s on 16 vCPUs (AMD EPYC).", "Together these used 10 vCPU-minutes and 3 s of an H100."]}}